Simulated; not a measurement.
{"formula": "CuV2Se4", "space_group": "Fd-3m", "property": "Bader charges", "method": {"name": "r²SCAN, with Bader's analysis of the density", "program": "our DFT code", "known_error": "In our tests on over 100 crystals, our DFT code's and VASP's mean charges of an element differed by 0.01 e in the median, and by about 0.3 e at most, in perchlorates, where our DFT code's match a calculation with all the electrons."}, "notes": ["A Bader charge is not an oxidation state: in a salt it's usually smaller, and in an alloy it also counts how the atoms share the space.", "Our own script averages the atoms' charges, and gives any maximum of the density on a bond between two like atoms of a non-metal or metalloid to those atoms.", "Electrons between the atoms, as in an electride, count as an atom's unless the density has a maximum there.", "The remaining notes are on the crystal's structure and ground state.", "Without a U, r²SCAN can turn an insulating sulfide or selenide with moments into a metal, as r²SCAN did GaV₄S₈ in our tests, though most such metals had no gap in HSE06 either.", "r²SCAN can give a metal moments that are too large, or that the real one lacks, and can choose the wrong order."], "caution": "The crystal's structure or ground state is in some doubt; see the notes after the results.", "structure": {"origin_choice": 2, "cell": {"a": 10.407}, "sites": [["Cu", "8a", 0.125, 0.125, 0.125], ["V", "16d", 0.5, 0.5, 0.5], ["Se", "32e", 0.2558, 0.2558, 0.2558]], "relaxed_in": "r²SCAN", "starting_structure": "a calculated one from the Alexandria database"}, "values": {"mean_charges_e": {"Cu": 0.5, "V": 1.4, "Se": -0.83}, "mean_basin_volumes_Å3": {"Cu": 14.6, "V": 10.5, "Se": 26.3}}, "ground_state": {"method": "r²SCAN", "program": "our DFT code", "energy_above_hull_meV_per_atom": 52, "magnetic_order": "ferromagnetic"}, "notes_on_the_results": {"notes": ["The remaining notes are on the crystal's structure and ground state.", "A distortion to a lower symmetry strains the crystal by up to 2.1% and shifts atoms by up to 0.05 Å, which is averaged out in the structure that is given."]}, "run_times": {"this_property": ["Our DFT code, r²SCAN single point with Bader charges (14 atoms, 7×7×7 k-mesh, spin-polarised): 76 s on 16 vCPUs (Intel Xeon)."]}}